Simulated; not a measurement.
{"step": "CoCl* → Co* + Cl*", "covered_by": "Cl*, 6 in the cell, or 6.6 a nm²", "face": "CoAl(110)", "about": "Part of a network of reactions for the thermal atomic layer deposition of CoAl on itself. The slab was cut from the crystal at rev-vdW-DF2's lattice (a = 2.839 Å), and is 6.2 Å thick, with its lowest 50% of atoms held and Al and Co outermost. It's the face that NiAl and RhAl have lowest in rev-vdW-DF2, and its surface energy is 5% above that of CoAl's own lowest, (210), at the middle of the film's range of chemical potentials. In rev-vdW-DF2's tests of this slab with Cl, CO and an adatom, a finer k-mesh than the energies' moved an energy of adsorption by up to 0.02 eV (0.8%), a wider cell (where the site was the same) by 0.006 eV (0.3%), and more held layers by 0.04 eV (1.9%), where the percentages are of those energies' mean size. The clean slab has no moment in rev-vdW-DF2, but r²SCAN+rVV10 has a magnetic state that is 41 meV an atom lower, which isn't used.", "method": "Plane-wave PAW DFT in our DFT code. rev-vdW-DF2 made the structures and vibrations, from starts that learned potentials proposed, and r²SCAN+rVV10, optB88-vdW and RPBE are single points on those structures. optB88-vdW is close kin to rev-vdW-DF2, so their agreement shows little. RPBE has no dispersion, so it binds large fragments too weakly, to the slab and to each other. A star marks what is adsorbed. Energies are electronic, with no zero-point energy unless they say so. PET-MAD ran with D3 dispersion. The slab is Al32Co32, with its lowest 32 atoms held, in a cell of 0.91 nm² by 22.5 Å, with a dipole correction. Its k-mesh is 2×2 shifted for structures and 3×3 shifted for energies, which are extrapolated from a Gaussian smearing of 0.2 eV. Each energy had a search for lower electronic states. rev-vdW-DF2's also tested for a magnet, and the other methods have spin only where it found one. In a bond or a structure the slab's atoms are marked (s) and the layer's (l), and z is from the slab's highest atom under the layer alone. Atoms count as bonded within 1.22 times the sum of their covalent radii plus 0.1 Å, and hollows of different stacking aren't told apart. Wavenumbers are with the slab held still, so by the reduced mass the stretch of a bond to one of its atoms is too low, by up to about half where that atom is much the lighter. The layer is held still too, so the stretch of a heavy atom's bond to one of its light atoms can be several times too low. The layer's copies are spectators, and whatever the equation names is added to them. Every structure has that same count, which stay whole on the slab but are arranged anew, and its energy is taken against the layer alone, as its own search arranged it, which needn't be the lowest way. What is added can squeeze the spectators into the rest of a small cell, which can cost more than on a wide face at this coverage. Only a metal atom that is added, bare or in a complex, may bond to spectators, and not if one of its ligands is their like. Any other bond to one counts as another species, and so as another step. Whether such a layer would form, or last at a process's temperature, isn't tested here. Each reactant and product is at its lowest found, in a cell of its own with the whole layer.", "the_layer_alone_in_rev-vdW-DF2": {"copies_by_their_bonds": {"Cl to 2 Al and 1 Co": 2, "Cl to 1 Al and 2 Co": 2, "Cl to 1 Al and 1 Co": 2}}, "search": "The learned potential PET-MAD began 36 scans and 80 guesses with the bonds half made, tried tops in 64 further arrangements of the spectators, and refined the lowest.", "known_errors": ["Against 15 barriers of small molecules on Ru, Rh, Ir and NiAl, derived from measurements (three are those of functionals that match molecular beams, one of them RPBE), the mean absolute error was 0.41 eV (46% of the mean size) in rev-vdW-DF2, 0.50 (55%) in r²SCAN+rVV10, 0.35 (39%) in optB88-vdW and 0.16 (18%) in RPBE. On average rev-vdW-DF2 put the 7 from the gas 0.56 eV (77%) too low, the 5 splittings on the surface 0.29 eV (31%) too low and the 3 recombinations 0.28 eV (22%) too high. In rev-vdW-DF2, 29 differences between them of over 0.2 eV (0.87 on average) were 58% off, and 86% had the right sign. So rev-vdW-DF2 missed our pass mark (0.2 eV and 25%, with differences under 50% off and 85% right in sign). RPBE met it. Trends between faces are barely tested. No measured case had a halogen, a precursor or a large ligand, or was on Mo or a silicide.", "In all 26 whole reactions that were checked against tabulated enthalpies (of metal halides, carbonyls and RuO₄), all four methods put the way from the gaseous precursor to the film too far uphill, by a mean 1.6 to 1.9 eV a molecule (47% to 57% of the mean size). Their spread doesn't show this error, and how it's shared among the steps is unknown.", "That check is of clean faces. Among spectators only two values were checked, water's binding among O on Ru and CO's barrier to burning among O on Rh (with 0.44 of a layer, against the measured 0.5), and the mean absolute error was 0.18 eV (20% of the mean size) in rev-vdW-DF2, 0.33 (37%) in r²SCAN+rVV10, 0.18 (21%) in optB88-vdW and 0.27 (30%) in RPBE. These are too few for a pass.", "A lower arrangement may exist. A fragment that is no step's reactant has seldom had such a start.", "Of 161 random states and tops on covered faces, a search twice as long from another seed found one lower by over 0.1 eV for 29 (18%), by 1.12 eV at most, and only a higher one for 25. It found one for 1 of the 2 that had none.", "In 14 random cases with no spin in the narrower cells, VASP's r²SCAN+rVV10 gave the saddles' heights over their two ends within 0.008 eV of this program's on average (1.0% of their mean size), and 0.04 eV at worst."], "outcome": "Its barrier is unknown, which doesn't show that the step is slow. At the top that was found, a spectator had reacted or been pushed off, or an atom of the slab had left its site. That may mean that the layer leaves it no room or reacts with it, or only that the search failed.", "notes": ["Co* is bonded to a spectator, which the reactant and the top weren't allowed to be. So the two sides aren't alike, and no energy or rate is taken from the products."], "doubts": ["Some of these results are doubtful; see the notes after them."], "notes_on_the_results": {"doubts": ["CoCl* has a moment, but r²SCAN+rVV10 would make the whole slab a magnet. So that method ran without spin, and its energy includes rev-vdW-DF2's change with spin, of -0.51 eV.", "CoCl* on the clean face has a moment, but r²SCAN+rVV10 would make the whole slab a magnet. So that method ran without spin, and its energy includes rev-vdW-DF2's change with spin, of -0.49 eV.", "CoCl* on the clean face had the program's warning on its electronic state: lower energy magnetic state."]}, "run_times": ["a search for a fragment's layers with the learned potential PET-MAD (80 atoms): 1,915 s on 16 vCPUs (AMD EPYC).", "anneals by molecular dynamics, and relaxations with a learned potential, and not DFT (70 atoms): 101 s on one shared H100.", "relaxations with a learned potential, and not DFT (70 atoms): 1 s on one shared H100.", "rev-vdW-DF2 relaxation of a slab in our DFT code, 4 runs (70 atoms): 36 to 58 s each on 16 vCPUs (AMD EPYC).", "rev-vdW-DF2 single point on a slab in our DFT code, with a search for lower electronic states, 4 runs (70 to 72 atoms): 26 to 773 s each on 16 vCPUs (AMD EPYC, Intel Xeon).", "a search for a fragment's poses with the learned potential PET-MAD (66 atoms): 96 s on 16 vCPUs (AMD EPYC).", "a search for a step's saddles with the learned potential PET-MAD, 2 runs (66 to 72 atoms): 377 to 1,182 s each on 16 vCPUs (AMD EPYC, Intel Xeon).", "a search for a fragment's poses among spectators with the learned potential PET-MAD (72 atoms): 240 s on 16 vCPUs (AMD EPYC).", "rev-vdW-DF2 search for a saddle and its ends in our DFT code, with the learned potential PET-MAD choosing the steps (72 atoms): 1,933 s on 16 vCPUs (Intel Xeon).", "r²SCAN+rVV10 single point on a slab in our DFT code, with a search for lower electronic states, 2 runs (70 to 72 atoms): 97 to 139 s each on 16 vCPUs (AMD EPYC).", "optB88-vdW single point on a slab in our DFT code, with a search for lower electronic states, 2 runs (70 to 72 atoms): 33 to 1,550 s each on 16 vCPUs (AMD EPYC, Intel Xeon).", "RPBE single point on a slab in our DFT code, with a search for lower electronic states, 2 runs (70 to 72 atoms): 32 to 687 s each on 16 vCPUs (AMD EPYC).", "rev-vdW-DF2 force constants of an adsorbate by finite differences in our DFT code (72 atoms): 456 s on 16 vCPUs (Intel Xeon)."]}